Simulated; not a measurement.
{"formula": "Sc3Co7B2", "space_group": "R-3m", "property": "relaxed structure and formation energy", "method": {"name": "r²SCAN", "program": "dft", "known_error": "On magnetic metals in our tests, it missed measured formation enthalpies by 0.08 eV per atom and volumes by 2% on average. Its competing phases and elements may have used any of our builds. Put on one zero, their energies agreed within 0.13 meV per atom in nine of ten, but about one magnetic run in fifty ended in another state."}, "notes": ["A learned potential took the relaxation's first steps, and DFT finished it. No distortion of lower symmetry was looked for, except any that an order of spins or orbitals brings, so the crystal may be unstable against one.", "The hull is built from a list of measured and predicted phases of these elements, in the same method. Most of those were relaxed by a learned potential and then loosely by DFT, which in a few left the potential's cell as it was.", "In our tests the cohesive energies of 22 transition metals missed by 0.4 eV per atom on average, and a compound carries its elements' errors in proportion.", "The states at the Fermi level are averaged over about 0.1 eV.", "A label such as Sc1 counts that element's sites, in the structure's order.", "The formation energy is relative to hcp Sc (ferromagnetic in r²SCAN, unlike the real metal; the moments lower that metal by about 40 meV per Sc atom), ferromagnetic fcc Co (lower in r²SCAN than its usual form) and α-rhombohedral B.", "Our list of phases has no other structure of this formula, so none was compared.", "r²SCAN puts the magnetic metals Cr, Fe and Co too low in energy beside many of their compounds, so one that has been made can seem unstable, most of all where that element is among its competing phases. In our tests, the formation energies of CoSb, Co₂P, Zr₂Co, HfCo₂, FeGe, FeSi and Cr₃Si lay about 0.1 to 0.2 eV per atom above measured ones, but those of Pt's alloys with Cr or Fe (CrPt₃, FePt, FePt₃ and Fe₃Pt) lay about as far below.", "r²SCAN can give a metal moments that are too large, or that the real one lacks, and can choose the wrong order."], "values": {"formation_energy_eV_per_atom": -0.341, "energy_above_hull_meV_per_atom": 30, "cohesive_energy_eV_per_atom": 5.14, "band_gap_eV": 0.0, "states_at_fermi_level_per_eV_per_atom": 0.46, "unenhanced_sommerfeld_coefficient_mJ_per_K2_per_mol_of_atoms": 1.09, "density_g_per_cm3": 6.58, "volume_Å3_per_atom": 11.96, "magnetic_order": "antiferromagnetic", "kind_of_order_is_decided_in_this_method": true, "net_moment_μB_per_formula_unit": 0.0, "dimensions_of_bonding": 3, "is_polar": false, "nearest_neighbours_Å": {"Co–B": 2.02, "Co–Co": 2.43, "Sc–Co": 2.82, "Sc–B": 2.83}, "neighbours": {"Sc1": "6 B at 2.83 Å, 12 Co at 2.86 Å and 2 Sc at 2.98 Å", "Sc2": "12 Co (3 at 2.82, 3 at 2.87 and 6 at 2.88 Å) and 4 Sc at 2.98 Å", "Co1": "6 Co at 2.43 Å and 6 Sc at 2.87 Å [icosahedron]", "Co2": "2 B at 2.02 and 2.06 Å (88° apart), 5 Co (1 at 2.43 and 4 at 2.45 Å) and 5 Sc (1 at 2.82, 2 at 2.86 and 2 at 2.88 Å)", "B": "6 Co (3 at 2.02 and 3 at 2.06 Å) and 3 Sc at 2.83 Å [BCo₆Sc₃ tricapped trigonal prism]"}, "lowest_mixture_of_other_formulas": [{"formula": "ScCo2", "space_group": "Fd-3m", "share_of_atoms": 0.5, "formation_energy_eV_per_atom": -0.275, "structure_is_from": "the Materials Project"}, {"formula": "ScCo2B2", "space_group": "I4/mmm", "share_of_atoms": 0.417, "formation_energy_eV_per_atom": -0.562, "structure_is_by_analogy": true}, {"formula": "Co", "share_of_atoms": 0.083}], "energy_above_that_mixture_meV_per_atom": 30}, "structure": {"cell": {"a": 4.901, "c": 20.701}, "sites": [["Sc", "3a", 0, 0, 0], ["Sc", "6c", 0, 0, 0.1441], ["Co", "3b", 0, 0, 0.5], ["Co", "18h", 0.1668, 0.8332, 0.2621], ["B", "6c", 0, 0, 0.332]], "relaxed_in": "r²SCAN", "before_relaxation": {"source": "a calculated one from the Alexandria database", "space_group": "R-3m", "cell": {"a": 4.912, "c": 20.581}, "sites": [["Sc", "3a", 0, 0, 0], ["Sc", "6c", 0, 0, 0.1431], ["Co", "3b", 0, 0, 0.5], ["Co", "18h", 0.1664, 0.8336, 0.2624], ["B", "6c", 0, 0, 0.3336]]}}, "notes_on_the_results": {"notes": ["The relaxed crystal is itself among the listed phases, one from Alexandria."]}, "run_times": {"relaxation_and_ground_state": ["The learned potential PET-OMat, first guess at the structure, which DFT may not use (12 atoms): 8 s on 4 vCPUs (Intel Xeon).", "r²SCAN single point, 7 runs (12 atoms): from 11 s (320 k-points, light settings) to 70 s (320 k-points, spin-polarised, light settings) on 4 vCPUs (AMD EPYC), summing to 3.0 min.", "r²SCAN single point, 17 runs (spin-polarised): from 14 s (24 atoms, 169 k-points, light settings) to 59 s (12 atoms, 320 k-points, light settings) on 16 vCPUs (AMD EPYC), summing to 8.6 min.", "r²SCAN relaxation, 3 runs (spin-polarised): from 19 s (12 atoms, 320 k-points, 6 steps) to 99 s (24 atoms, 150 k-points, 9 steps) on 16 vCPUs (AMD EPYC), summing to 2.8 min.", "r²SCAN single point with band energies (24 atoms, 392 k-points, bands at 88 k-points, spin-polarised): 70 s on 16 vCPUs (AMD EPYC).", "Together these used 3.6 vCPU-hours."]}}